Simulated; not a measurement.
{"series": "Guests on Al's site in LaAlO3 (R-3c)", "what_changes": "the guest", "about": "These values are gathered from the members' own records, and the series may have further members that aren't given here. A pair of members is compared in the methods that have both. The methods disagree on it if two put it in opposite orders, each by more than any stated margin, and it's otherwise too close to tell if one is within that margin. Signs are counted likewise. A percentage is null where the mean size is within the margin. Agreement between methods doesn't show that they're right.", "quantities": [{"quantity": "the donor level, at which it stops being positive, in eV below the conduction-band bottom", "methods_and_checks": ["Each member is one guest atom in a supercell at one k-point, corrected for the cell's size, and usually by a larger cell in r²SCAN, which in narrow gaps has four. With VASP its structures were searched for in PBEsol and relaxed in r²SCAN, with rVV10 where that is named. The hybrids HSE06 and DD-RSH-CAM, in our DFT code, start mainly from those and from each other's, and r²SCAN's levels are set against HSE06's band edges, so the three aren't independent. Spin–orbit coupling is left out. Where an element has several sites, members may be on different ones. A value that isn't settled is left out, and the members' own records have further doubts. On 104 measured levels r²SCAN was 14% of the gap off on average, which passed our mark. It missed on 3d metals on a site and in Ge. On 105 measured levels HSE06 was 13% of the gap off on average, which passed our mark. It missed on 3d metals on a site, on interstitials and in Ge. On 98 measured levels DD-RSH-CAM was 16% of the gap off on average, which passed our mark. It missed on 3d metals on a site, on interstitials, in Ge, on single acceptors, on interstitial hydrogen and on 3d metals. The tests of the method as it's run here weren't blind: the calculation, and our rules for which values count, were refined after results on those cases had been seen, though nothing was fitted to them. In earlier blind tests against measurement, all three passed our mark on hydrogen and missed it on single donors, and r²SCAN passed it on 3d metals and missed it on single acceptors. A level in the gap is never negative, so the tally of signs says nothing here."], "members": [{"member": "Li", "note": "It is (+2/0) in HSE06 and DD-RSH-CAM. None is counted, though there may be one, in r²SCAN.", "HSE06": 5.02, "DD-RSH-CAM": 5.13}, {"member": "Be", "note": "It is (+1/−1) in HSE06 and DD-RSH-CAM. It rests on a trapped carrier's orbital in r²SCAN. It has no larger supercell.", "r²SCAN": 4.5, "HSE06": 4.5, "DD-RSH-CAM": 4.61}, {"member": "B", "note": "It is (+2/0) in DD-RSH-CAM. It isn't settled in r²SCAN and HSE06. It has no larger supercell.", "DD-RSH-CAM": 4.61}, {"member": "C", "r²SCAN": 1.38, "HSE06": 1.24, "DD-RSH-CAM": 1.34}, {"member": "Na", "note": "None is counted, though there may be one, in each method."}, {"member": "Mg", "note": "It is (+1/−1) in DD-RSH-CAM. None is counted, though there may be one, in r²SCAN. It has no larger supercell.", "HSE06": 5.13, "DD-RSH-CAM": 5.29}, {"member": "Si", "note": "A hydrogen-like model gives it in each method.", "r²SCAN": 0.01, "HSE06": 0.01, "DD-RSH-CAM": 0.01}, {"member": "P", "note": "It is (+2/0) in HSE06 and DD-RSH-CAM. It isn't settled in r²SCAN. It has no larger supercell.", "HSE06": 0.79, "DD-RSH-CAM": 1.02}, {"member": "K", "note": "It is (+3/0) in r²SCAN. It is (+4/0) in HSE06.", "r²SCAN": 4.68, "HSE06": 4.77, "DD-RSH-CAM": 4.94}, {"member": "Ca", "note": "None is counted, though there may be one, in r²SCAN. It has no larger supercell. In HSE06 and DD-RSH-CAM a state came from a start with a further trapped hole, which r²SCAN wasn't given.", "HSE06": 4.98, "DD-RSH-CAM": 5.18}, {"member": "Sc", "note": "None was found in r²SCAN. It isn't settled in HSE06 and DD-RSH-CAM. It has no larger supercell."}, {"member": "Ti", "r²SCAN": 1.0, "HSE06": 1.42, "DD-RSH-CAM": 1.87}, {"member": "V", "r²SCAN": 2.29, "HSE06": 2.75, "DD-RSH-CAM": 3.44}, {"member": "Cr", "r²SCAN": 3.47, "HSE06": 4.03, "DD-RSH-CAM": 4.91}, {"member": "Mn", "note": "It isn't settled in HSE06 and DD-RSH-CAM.", "r²SCAN": 2.2}, {"member": "Fe", "note": "It isn't settled in DD-RSH-CAM.", "r²SCAN": 3.68, "HSE06": 4.5}, {"member": "Co", "note": "It isn't settled in DD-RSH-CAM. It has no larger supercell.", "r²SCAN": 3.96, "HSE06": 4.51}, {"member": "Zn", "note": "None is counted, though there may be one, in r²SCAN. It has no larger supercell. It was also given starting structures that our other runs suggested, which other members may have lacked.", "HSE06": 5.12, "DD-RSH-CAM": 5.38}, {"member": "Ga", "note": "None was found in r²SCAN. None is counted, though there may be one, in DD-RSH-CAM. It isn't settled in HSE06. It has no larger supercell."}, {"member": "Ge", "note": "It is (+1/−1) in HSE06 and DD-RSH-CAM. It isn't settled in r²SCAN. It has no larger supercell.", "HSE06": 0.05, "DD-RSH-CAM": 0.15}, {"member": "As", "note": "It is (+2/0) in each method.", "r²SCAN": 1.58, "HSE06": 1.68, "DD-RSH-CAM": 1.73}, {"member": "Sr", "note": "It is (+1/−1) in HSE06 and DD-RSH-CAM. It isn't settled in r²SCAN.", "HSE06": 4.41, "DD-RSH-CAM": 4.62}, {"member": "Y", "note": "It rests on a trapped carrier's orbital in r²SCAN. It has no larger supercell.", "r²SCAN": 4.64, "HSE06": 5.16, "DD-RSH-CAM": 5.32}, {"member": "Zr", "note": "It rests on a trapped carrier's orbital in r²SCAN. It isn't settled in HSE06 and DD-RSH-CAM. It has no larger supercell.", "r²SCAN": 0.4}, {"member": "Nb", "r²SCAN": 0.81, "HSE06": 0.99, "DD-RSH-CAM": 1.26}, {"member": "Mo", "r²SCAN": 1.93, "HSE06": 2.17, "DD-RSH-CAM": 2.59}, {"member": "Ru", "note": "It has no larger supercell.", "r²SCAN": 2.57, "HSE06": 2.89, "DD-RSH-CAM": 3.22}, {"member": "Rh", "r²SCAN": 3.63, "HSE06": 4.04, "DD-RSH-CAM": 4.5}, {"member": "Pd", "r²SCAN": 2.46, "HSE06": 2.85, "DD-RSH-CAM": 3.37}, {"member": "Ag", "r²SCAN": 3.78, "HSE06": 4.27, "DD-RSH-CAM": 4.93}, {"member": "In", "note": "It rests on a trapped carrier's orbital in r²SCAN. It has no larger supercell.", "r²SCAN": 4.77, "HSE06": 5.27, "DD-RSH-CAM": 5.45}, {"member": "Sn", "note": "It is (+1/−1) in each method. It was also given starting structures that our other runs suggested, which other members may have lacked.", "r²SCAN": 0.04, "HSE06": 0.2, "DD-RSH-CAM": 0.33}, {"member": "Sb", "note": "It is (+2/0) in HSE06 and DD-RSH-CAM. It isn't settled in r²SCAN. It has no larger supercell.", "HSE06": 0.94, "DD-RSH-CAM": 1.07}, {"member": "Ba", "note": "It is (+1/−1) in HSE06 and DD-RSH-CAM. It rests on a trapped carrier's orbital in r²SCAN. It has no larger supercell.", "r²SCAN": 3.38, "HSE06": 3.45, "DD-RSH-CAM": 3.63}, {"member": "Ce", "r²SCAN": 1.0, "HSE06": 1.3, "DD-RSH-CAM": 1.37}, {"member": "Gd", "note": "It rests on a trapped carrier's orbital in r²SCAN. Its 4f electrons are held in the core. It has no larger supercell.", "r²SCAN": 4.6, "HSE06": 5.07, "DD-RSH-CAM": 5.22}, {"member": "Er", "note": "It rests on a trapped carrier's orbital in r²SCAN. Its 4f electrons are held in the core. It has no larger supercell.", "r²SCAN": 4.67, "HSE06": 5.16, "DD-RSH-CAM": 5.32}, {"member": "Ta", "note": "None is counted, though there may be one, in r²SCAN. It has no larger supercell.", "HSE06": 0.37, "DD-RSH-CAM": 0.58}, {"member": "W", "r²SCAN": 1.35, "HSE06": 1.44, "DD-RSH-CAM": 1.78}, {"member": "Re", "r²SCAN": 1.15, "HSE06": 1.21, "DD-RSH-CAM": 1.37}, {"member": "Pb", "note": "It is (+1/−1) in each method.", "r²SCAN": 1.41, "HSE06": 1.56, "DD-RSH-CAM": 1.69}, {"member": "Bi", "note": "It is (+2/0) in each method.", "r²SCAN": 2.44, "HSE06": 2.51, "DD-RSH-CAM": 2.66}], "agreement": {"margin": 0.05, "all methods": {"on_each_member's_sign": {"agree": 33, "disagree": 0, "too_close_to_tell": 3}, "on_each_pair's_order": {"agree": 561, "disagree": 19, "too_close_to_tell": 32}}, "DD-RSH-CAM against HSE06": {"on_each_member's_sign": {"agree": 32, "disagree": 0, "too_close_to_tell": 2}, "on_each_pair's_order": {"agree": 527, "disagree": 9, "too_close_to_tell": 25}, "mean_difference": 0.251, "mean_absolute_difference_as_percent_of_the_mean_size": 8.8, "mean_absolute_difference_in_changes_between_members_as_percent_of_their_mean_size": 9.6}, "r²SCAN against HSE06": {"on_each_member's_sign": {"agree": 25, "disagree": 0, "too_close_to_tell": 2}, "on_each_pair's_order": {"agree": 327, "disagree": 7, "too_close_to_tell": 17}, "mean_difference": -0.288, "mean_absolute_difference_as_percent_of_the_mean_size": 10.2, "mean_absolute_difference_in_changes_between_members_as_percent_of_their_mean_size": 13.6}}}, {"quantity": "the acceptor level, at which it turns negative, in eV above the valence-band top", "methods_and_checks": ["Each member is one guest atom in a supercell at one k-point, corrected for the cell's size, and usually by a larger cell in r²SCAN, which in narrow gaps has four. With VASP its structures were searched for in PBEsol and relaxed in r²SCAN, with rVV10 where that is named. The hybrids HSE06 and DD-RSH-CAM, in our DFT code, start mainly from those and from each other's, and r²SCAN's levels are set against HSE06's band edges, so the three aren't independent. Spin–orbit coupling is left out. Where an element has several sites, members may be on different ones. A value that isn't settled is left out, and the members' own records have further doubts. On 104 measured levels r²SCAN was 14% of the gap off on average, which passed our mark. It missed on 3d metals on a site and in Ge. On 105 measured levels HSE06 was 13% of the gap off on average, which passed our mark. It missed on 3d metals on a site, on interstitials and in Ge. On 98 measured levels DD-RSH-CAM was 16% of the gap off on average, which passed our mark. It missed on 3d metals on a site, on interstitials, in Ge, on single acceptors, on interstitial hydrogen and on 3d metals. The tests of the method as it's run here weren't blind: the calculation, and our rules for which values count, were refined after results on those cases had been seen, though nothing was fitted to them. In earlier blind tests against measurement, all three passed our mark on hydrogen and missed it on single donors, and r²SCAN passed it on 3d metals and missed it on single acceptors. A level in the gap is never negative, so the tally of signs says nothing here."], "members": [{"member": "Li", "note": "It is (0/−2) in HSE06 and DD-RSH-CAM. It isn't settled in r²SCAN.", "HSE06": 0.75, "DD-RSH-CAM": 1.51}, {"member": "Be", "note": "It is (+1/−1) in HSE06 and DD-RSH-CAM. It rests on a trapped carrier's orbital in r²SCAN. It has no larger supercell.", "r²SCAN": 0.84, "HSE06": 0.98, "DD-RSH-CAM": 1.81}, {"member": "B", "note": "None is counted, though there may be one, in DD-RSH-CAM. It isn't settled in r²SCAN and HSE06. It has no larger supercell."}, {"member": "C", "r²SCAN": 4.4, "HSE06": 4.35, "DD-RSH-CAM": 5.12}, {"member": "Na", "note": "It isn't settled in r²SCAN.", "HSE06": 0.65, "DD-RSH-CAM": 1.42}, {"member": "Mg", "note": "It is (+1/−1) in DD-RSH-CAM. It rests on a trapped carrier's orbital in r²SCAN. It has no larger supercell.", "r²SCAN": 0.63, "HSE06": 0.35, "DD-RSH-CAM": 1.12}, {"member": "Si", "note": "None is counted, though there may be one, in each method."}, {"member": "P", "note": "None is counted, though there may be one, in HSE06 and DD-RSH-CAM. It isn't settled in r²SCAN. It has no larger supercell."}, {"member": "K", "note": "It is (0/−2) in each method.", "r²SCAN": 1.57, "HSE06": 1.62, "DD-RSH-CAM": 2.35}, {"member": "Ca", "note": "It rests on a trapped carrier's orbital in r²SCAN. It has no larger supercell. In HSE06 and DD-RSH-CAM a state came from a start with a further trapped hole, which r²SCAN wasn't given.", "r²SCAN": 0.91, "HSE06": 0.58, "DD-RSH-CAM": 1.36}, {"member": "Sc", "note": "None was found in r²SCAN. It isn't settled in HSE06 and DD-RSH-CAM. It has no larger supercell."}, {"member": "Ti", "r²SCAN": 5.24, "HSE06": 5.42, "DD-RSH-CAM": 6.22}, {"member": "V", "r²SCAN": 4.22, "HSE06": 4.29, "DD-RSH-CAM": 4.99}, {"member": "Cr", "note": "None was found in r²SCAN.", "HSE06": 5.39, "DD-RSH-CAM": 5.95}, {"member": "Mn", "note": "It isn't settled in HSE06 and DD-RSH-CAM.", "r²SCAN": 3.81}, {"member": "Fe", "r²SCAN": 3.89, "HSE06": 3.68, "DD-RSH-CAM": 4.81}, {"member": "Co", "note": "It isn't settled in DD-RSH-CAM. It has no larger supercell.", "r²SCAN": 3.26, "HSE06": 2.59}, {"member": "Zn", "note": "It rests on a trapped carrier's orbital in r²SCAN. It has no larger supercell. It was also given starting structures that our other runs suggested, which other members may have lacked.", "r²SCAN": 1.24, "HSE06": 0.5, "DD-RSH-CAM": 1.18}, {"member": "Ga", "note": "None was found in r²SCAN. None is counted, though there may be one, in DD-RSH-CAM. It isn't settled in HSE06. It has no larger supercell."}, {"member": "Ge", "note": "It is (+1/−1) in HSE06 and DD-RSH-CAM. None is counted, though there may be one, in r²SCAN. It has no larger supercell.", "HSE06": 5.42, "DD-RSH-CAM": 6.27}, {"member": "As", "note": "None is counted, though there may be one, in each method."}, {"member": "Sr", "note": "It is (+1/−1) in HSE06 and DD-RSH-CAM. It rests on a trapped carrier's orbital in r²SCAN.", "r²SCAN": 1.21, "HSE06": 1.07, "DD-RSH-CAM": 1.8}, {"member": "Y", "note": "None was found in r²SCAN and HSE06. None is counted, though there may be one, in DD-RSH-CAM. It has no larger supercell."}, {"member": "Zr", "note": "None is counted, though there may be one, in each method. It has no larger supercell."}, {"member": "Nb", "r²SCAN": 4.94, "HSE06": 5.05, "DD-RSH-CAM": 5.78}, {"member": "Mo", "r²SCAN": 5.18, "HSE06": 5.24, "DD-RSH-CAM": 6.13}, {"member": "Ru", "note": "It has no larger supercell.", "r²SCAN": 3.42, "HSE06": 3.4, "DD-RSH-CAM": 4.09}, {"member": "Rh", "r²SCAN": 4.63, "HSE06": 4.49, "DD-RSH-CAM": 5.04}, {"member": "Pd", "r²SCAN": 3.16, "HSE06": 2.96, "DD-RSH-CAM": 3.26}, {"member": "Ag", "r²SCAN": 2.62, "HSE06": 2.3, "DD-RSH-CAM": 2.82}, {"member": "In", "note": "None was found in r²SCAN and HSE06. None is counted, though there may be one, in DD-RSH-CAM. It has no larger supercell."}, {"member": "Sn", "note": "It is (+1/−1) in each method. It was also given starting structures that our other runs suggested, which other members may have lacked.", "r²SCAN": 5.27, "HSE06": 5.28, "DD-RSH-CAM": 6.09}, {"member": "Sb", "note": "None is counted, though there may be one, in HSE06 and DD-RSH-CAM. It isn't settled in r²SCAN. It has no larger supercell."}, {"member": "Ba", "note": "It is (+1/−1) in HSE06 and DD-RSH-CAM. It rests on a trapped carrier's orbital in r²SCAN. It has no larger supercell.", "r²SCAN": 2.1, "HSE06": 2.03, "DD-RSH-CAM": 2.79}, {"member": "Ce", "note": "None is counted, though there may be one, in each method."}, {"member": "Gd", "note": "None was found in r²SCAN and HSE06. None is counted, though there may be one, in DD-RSH-CAM. Its 4f electrons are held in the core. It has no larger supercell."}, {"member": "Er", "note": "None was found in r²SCAN and HSE06. None is counted, though there may be one, in DD-RSH-CAM. Its 4f electrons are held in the core. It has no larger supercell."}, {"member": "Hf", "note": "None is counted, though there may be one, in r²SCAN. It isn't settled in HSE06 and DD-RSH-CAM. It has no larger supercell."}, {"member": "Ta", "note": "None was found in HSE06. None is counted, though there may be one, in r²SCAN. It has no larger supercell.", "DD-RSH-CAM": 6.34}, {"member": "W", "r²SCAN": 5.25, "HSE06": 5.45, "DD-RSH-CAM": 6.33}, {"member": "Re", "r²SCAN": 4.59, "HSE06": 4.73, "DD-RSH-CAM": 5.54}, {"member": "Pb", "note": "It is (+1/−1) in each method.", "r²SCAN": 3.91, "HSE06": 3.92, "DD-RSH-CAM": 4.72}, {"member": "Bi", "note": "None is counted, though there may be one, in each method."}], "agreement": {"margin": 0.05, "all methods": {"on_each_member's_sign": {"agree": 26, "disagree": 0}, "on_each_pair's_order": {"agree": 300, "disagree": 8, "too_close_to_tell": 13}}, "DD-RSH-CAM against HSE06": {"on_each_member's_sign": {"agree": 25, "disagree": 0}, "on_each_pair's_order": {"agree": 287, "disagree": 4, "too_close_to_tell": 9}, "mean_difference": 0.744, "mean_absolute_difference_as_percent_of_the_mean_size": 23.3, "mean_absolute_difference_in_changes_between_members_as_percent_of_their_mean_size": 7.1}, "r²SCAN against HSE06": {"on_each_member's_sign": {"agree": 22, "disagree": 0}, "on_each_pair's_order": {"agree": 220, "disagree": 4, "too_close_to_tell": 7}, "mean_difference": 0.1, "mean_absolute_difference_as_percent_of_the_mean_size": 5.9, "mean_absolute_difference_in_changes_between_members_as_percent_of_their_mean_size": 13.3}}}, {"quantity": "formation energy from the elements at 0 K, with the Fermi level in mid-gap, in eV", "methods_and_checks": ["The guest comes from its element at 0 K, and any atom that it replaces returns to its own, so no compound limits their chemical potentials. The Fermi level is in the middle of HSE06's gap, and each method has its own lowest charge there. The elements have r²SCAN's structures and magnetic orders in each method, but for weak moments and moves worth under 0.05 eV, and any change that r²SCAN found in a larger supercell is added in each. Unless it's noted otherwise, the r²SCAN and rev-vdW-DF2 values are VASP's, shifted by our DFT code's difference from it on single points in r²SCAN. The HSE06 value comes from the same code and supercells as its levels, with no dispersion forces. The rev-vdW-DF2 value comes from single points in VASP on r²SCAN's structures and spins, at each charge within 0.5 eV of the lowest in r²SCAN. HSE06's and rev-vdW-DF2's formation energies haven't been checked against measurements."], "members": [{"member": "Li", "r²SCAN": 4.0, "HSE06": 3.82, "rev-vdW-DF2": 3.63}, {"member": "Be", "note": "It has no larger supercell.", "r²SCAN": 3.11, "HSE06": 3.02, "rev-vdW-DF2": 2.68}, {"member": "C", "note": "The shift of VASP's values is 0.31 eV downwards.", "r²SCAN": 8.38, "HSE06": 8.08, "rev-vdW-DF2": 8.11}, {"member": "Na", "r²SCAN": 5.87, "HSE06": 5.78, "rev-vdW-DF2": 5.71}, {"member": "Mg", "note": "It has no larger supercell.", "r²SCAN": 1.91, "HSE06": 1.89, "rev-vdW-DF2": 1.8}, {"member": "Si", "r²SCAN": 0.85, "HSE06": 0.82, "rev-vdW-DF2": 0.82}, {"member": "P", "note": "It has no larger supercell.", "r²SCAN": 3.68, "HSE06": 3.56, "rev-vdW-DF2": 3.64}, {"member": "K", "r²SCAN": 10.27, "HSE06": 10.07, "rev-vdW-DF2": 9.79}, {"member": "Ca", "note": "The shift of VASP's values is 0.20 eV downwards. It has no larger supercell. In HSE06 and DD-RSH-CAM a state came from a start with a further trapped hole, which r²SCAN wasn't given.", "r²SCAN": 3.83, "HSE06": 3.74, "rev-vdW-DF2": 3.53}, {"member": "Sc", "note": "It has no larger supercell.", "r²SCAN": -0.37, "rev-vdW-DF2": -0.35}, {"member": "Ti", "note": "HSE06's value rests on elemental Ti, and a hybrid is poorly suited to a metal with partly filled d bands.", "r²SCAN": -0.69, "HSE06": -0.75, "rev-vdW-DF2": -0.51}, {"member": "V", "note": "The charge in mid-gap is +1 in r²SCAN, 0 in HSE06, +1 in rev-vdW-DF2. HSE06's value rests on elemental V, and a hybrid is poorly suited to a metal with partly filled d bands. The shift of VASP's values is 0.24 eV downwards.", "r²SCAN": 1.51, "HSE06": 1.09, "rev-vdW-DF2": 1.83}, {"member": "Cr", "note": "HSE06's value rests on elemental Cr, and a hybrid is poorly suited to a magnetic metal.", "r²SCAN": 2.24, "HSE06": 1.99, "rev-vdW-DF2": 2.78}, {"member": "Mn", "note": "The shift of VASP's values is 0.22 eV downwards.", "r²SCAN": 2.98, "rev-vdW-DF2": 3.29}, {"member": "Fe", "r²SCAN": 4.54, "rev-vdW-DF2": 5.13}, {"member": "Co", "note": "The charge in mid-gap is 0 in r²SCAN, −1 in HSE06, 0 in rev-vdW-DF2. HSE06's value rests on elemental Co, and a hybrid is poorly suited to a magnetic metal. It has no larger supercell.", "r²SCAN": 5.2, "HSE06": 4.61, "rev-vdW-DF2": 5.33}, {"member": "Zn", "note": "It has no larger supercell. It was also given starting structures that our other runs suggested, which other members may have lacked.", "r²SCAN": 5.09, "HSE06": 4.94, "rev-vdW-DF2": 5.07}, {"member": "Ga", "note": "It has no larger supercell.", "r²SCAN": 3.37, "rev-vdW-DF2": 3.44}, {"member": "Ge", "note": "It has no larger supercell.", "r²SCAN": 3.99, "HSE06": 3.92, "rev-vdW-DF2": 4.09}, {"member": "As", "r²SCAN": 6.03, "HSE06": 5.95, "rev-vdW-DF2": 6.11}, {"member": "Sr", "r²SCAN": 6.84, "HSE06": 6.57, "rev-vdW-DF2": 6.52}, {"member": "Y", "note": "HSE06's value rests on elemental Y, and a hybrid is poorly suited to a metal with partly filled d bands. It has no larger supercell.", "r²SCAN": 1.85, "HSE06": 1.6, "rev-vdW-DF2": 1.84}, {"member": "Zr", "note": "HSE06's value rests on elemental Zr, and a hybrid is poorly suited to a metal with partly filled d bands. It has no larger supercell.", "r²SCAN": -0.21, "HSE06": -0.35, "rev-vdW-DF2": 0.01}, {"member": "Nb", "note": "HSE06's value rests on elemental Nb, and a hybrid is poorly suited to a metal with partly filled d bands.", "r²SCAN": 0.94, "HSE06": 0.95, "rev-vdW-DF2": 1.16}, {"member": "Mo", "note": "The charge in mid-gap is +2 in r²SCAN, +1 in HSE06, +2 in rev-vdW-DF2. HSE06's value rests on elemental Mo, and a hybrid is poorly suited to a metal with partly filled d bands.", "r²SCAN": 4.11, "HSE06": 4.12, "rev-vdW-DF2": 4.23}, {"member": "Ru", "note": "The charge in mid-gap is +1 in r²SCAN, 0 in HSE06, 0 in rev-vdW-DF2. HSE06's value rests on elemental Ru, and a hybrid is poorly suited to a metal with partly filled d bands. The shift of VASP's values is 0.21 eV downwards. It has no larger supercell.", "r²SCAN": 6.66, "HSE06": 6.16, "rev-vdW-DF2": 6.84}, {"member": "Rh", "note": "HSE06's value rests on elemental Rh, and a hybrid is poorly suited to a metal with partly filled d bands.", "r²SCAN": 6.6, "HSE06": 6.01, "rev-vdW-DF2": 6.61}, {"member": "Pd", "note": "The charge in mid-gap is +1 in r²SCAN, 0 in HSE06, +1 in rev-vdW-DF2. HSE06's value rests on elemental Pd, and a hybrid is poorly suited to a metal with partly filled d bands.", "r²SCAN": 8.51, "HSE06": 8.45, "rev-vdW-DF2": 8.35}, {"member": "Ag", "r²SCAN": 10.41, "HSE06": 10.32, "rev-vdW-DF2": 10.17}, {"member": "In", "note": "It has no larger supercell.", "r²SCAN": 5.53, "HSE06": 5.58, "rev-vdW-DF2": 5.78}, {"member": "Sn", "note": "It was also given starting structures that our other runs suggested, which other members may have lacked.", "r²SCAN": 4.98, "HSE06": 5.02, "rev-vdW-DF2": 5.18}, {"member": "Sb", "note": "It has no larger supercell.", "r²SCAN": 5.85, "HSE06": 5.9, "rev-vdW-DF2": 6.25}, {"member": "Ba", "note": "It has no larger supercell.", "r²SCAN": 10.55, "HSE06": 10.17, "rev-vdW-DF2": 9.96}, {"member": "Ce", "note": "HSE06's value rests on elemental Ce, and a hybrid is poorly suited to a metal with partly filled d bands.", "r²SCAN": 2.72, "HSE06": 1.98, "rev-vdW-DF2": 2.89}, {"member": "Gd", "note": "The shift of VASP's values is 0.39 eV upwards. The 4f electrons of Gd are held in the core, in the metal too, which may move all these values alike by some tenths of an eV. Its 4f electrons are held in the core. It has no larger supercell.", "r²SCAN": 2.98, "HSE06": 2.81, "rev-vdW-DF2": 3.05}, {"member": "Er", "note": "The shift of VASP's values is 0.51 eV upwards. The 4f electrons of Er are held in the core, in the metal too, which may move all these values alike by some tenths of an eV. Its 4f electrons are held in the core. It has no larger supercell.", "r²SCAN": 1.77, "HSE06": 1.73, "rev-vdW-DF2": 1.94}, {"member": "Hf", "note": "HSE06's value rests on elemental Hf, and a hybrid is poorly suited to a metal with partly filled d bands. The shift of VASP's values is 0.29 eV upwards. It has no larger supercell.", "r²SCAN": -0.63, "HSE06": -0.62, "rev-vdW-DF2": -0.29}, {"member": "Ta", "note": "HSE06's value rests on elemental Ta, and a hybrid is poorly suited to a metal with partly filled d bands. The shift of VASP's values is 0.21 eV downwards. It has no larger supercell.", "r²SCAN": 0.2, "HSE06": 0.25, "rev-vdW-DF2": 0.5}, {"member": "W", "note": "HSE06's value rests on elemental W, and a hybrid is poorly suited to a metal with partly filled d bands. The shift of VASP's values is 0.49 eV downwards.", "r²SCAN": 3.37, "HSE06": 3.71, "rev-vdW-DF2": 3.52}, {"member": "Re", "note": "HSE06's value rests on elemental Re, and a hybrid is poorly suited to a metal with partly filled d bands. The shift of VASP's values is 0.38 eV downwards.", "r²SCAN": 5.64, "HSE06": 5.4, "rev-vdW-DF2": 5.97}, {"member": "Pb", "r²SCAN": 8.89, "HSE06": 8.92, "rev-vdW-DF2": 8.96}, {"member": "Bi", "note": "The charge in mid-gap is +2 in r²SCAN, +2 in HSE06, +1 in rev-vdW-DF2. The shift of VASP's values is 0.28 eV downwards.", "r²SCAN": 9.64, "HSE06": 9.71, "rev-vdW-DF2": 9.69}], "agreement": {"margin": 0.1, "all methods": {"on_each_member's_sign": {"agree": 41, "disagree": 0, "too_close_to_tell": 1}, "on_each_pair's_order": {"agree": 820, "disagree": 14, "too_close_to_tell": 27}}, "rev-vdW-DF2 against r²SCAN": {"on_each_member's_sign": {"agree": 41, "disagree": 0, "too_close_to_tell": 1}, "on_each_pair's_order": {"agree": 829, "disagree": 10, "too_close_to_tell": 22}, "mean_difference": 0.049, "mean_absolute_difference_as_percent_of_the_mean_size": 4.9, "mean_absolute_difference_in_changes_between_members_as_percent_of_their_mean_size": 8.4}, "HSE06 against r²SCAN": {"on_each_member's_sign": {"agree": 38, "disagree": 0}, "on_each_pair's_order": {"agree": 682, "disagree": 5, "too_close_to_tell": 16}, "mean_difference": -0.146, "mean_absolute_difference_as_percent_of_the_mean_size": 3.9, "mean_absolute_difference_in_changes_between_members_as_percent_of_their_mean_size": 6.3}}}, {"quantity": "its charge with the Fermi level in mid-gap", "methods_and_checks": ["Each member is one guest atom in a supercell at one k-point, corrected for the cell's size, and usually by a larger cell in r²SCAN, which in narrow gaps has four. With VASP its structures were searched for in PBEsol and relaxed in r²SCAN, with rVV10 where that is named. The hybrids HSE06 and DD-RSH-CAM, in our DFT code, start mainly from those and from each other's, and r²SCAN's levels are set against HSE06's band edges, so the three aren't independent. Spin–orbit coupling is left out. Where an element has several sites, members may be on different ones. A value that isn't settled is left out, and the members' own records have further doubts. On 104 measured levels r²SCAN was 14% of the gap off on average, which passed our mark. It missed on 3d metals on a site and in Ge. On 105 measured levels HSE06 was 13% of the gap off on average, which passed our mark. It missed on 3d metals on a site, on interstitials and in Ge. On 98 measured levels DD-RSH-CAM was 16% of the gap off on average, which passed our mark. It missed on 3d metals on a site, on interstitials, in Ge, on single acceptors, on interstitial hydrogen and on 3d metals. The tests of the method as it's run here weren't blind: the calculation, and our rules for which values count, were refined after results on those cases had been seen, though nothing was fitted to them. In earlier blind tests against measurement, all three passed our mark on hydrogen and missed it on single donors, and r²SCAN passed it on 3d metals and missed it on single acceptors. In the tallies, a charge of 0 or two equal charges count as too close to tell."], "members": [{"member": "Li", "r²SCAN": -2.0, "HSE06": -2.0, "DD-RSH-CAM": -2.0}, {"member": "Be", "note": "It has no larger supercell.", "r²SCAN": -1.0, "HSE06": -1.0, "DD-RSH-CAM": -1.0}, {"member": "B", "note": "It has no larger supercell.", "DD-RSH-CAM": 0.0}, {"member": "C", "r²SCAN": 1.0, "HSE06": 1.0, "DD-RSH-CAM": 1.0}, {"member": "Na", "r²SCAN": -2.0, "HSE06": -2.0, "DD-RSH-CAM": -2.0}, {"member": "Mg", "note": "It has no larger supercell.", "r²SCAN": -1.0, "HSE06": -1.0, "DD-RSH-CAM": -1.0}, {"member": "Si", "r²SCAN": 1.0, "HSE06": 1.0, "DD-RSH-CAM": 1.0}, {"member": "P", "note": "It has no larger supercell.", "r²SCAN": 2.0, "HSE06": 2.0, "DD-RSH-CAM": 2.0}, {"member": "K", "r²SCAN": -2.0, "HSE06": -2.0, "DD-RSH-CAM": -2.0}, {"member": "Ca", "note": "It has no larger supercell. In HSE06 and DD-RSH-CAM a state came from a start with a further trapped hole, which r²SCAN wasn't given.", "r²SCAN": -1.0, "HSE06": -1.0, "DD-RSH-CAM": -1.0}, {"member": "Sc", "note": "It has no larger supercell.", "r²SCAN": 0.0, "DD-RSH-CAM": 0.0}, {"member": "Ti", "r²SCAN": 1.0, "HSE06": 1.0, "DD-RSH-CAM": 1.0}, {"member": "V", "r²SCAN": 1.0, "HSE06": 0.0, "DD-RSH-CAM": 0.0}, {"member": "Cr", "r²SCAN": 0.0, "HSE06": 0.0, "DD-RSH-CAM": 0.0}, {"member": "Mn", "r²SCAN": 1.0}, {"member": "Fe", "r²SCAN": 0.0, "DD-RSH-CAM": 0.0}, {"member": "Co", "note": "It has no larger supercell.", "r²SCAN": 0.0, "HSE06": -1.0}, {"member": "Zn", "note": "It has no larger supercell. It was also given starting structures that our other runs suggested, which other members may have lacked.", "r²SCAN": -1.0, "HSE06": -1.0, "DD-RSH-CAM": -1.0}, {"member": "Ga", "note": "It has no larger supercell.", "r²SCAN": 0.0, "DD-RSH-CAM": 0.0}, {"member": "Ge", "note": "It has no larger supercell.", "r²SCAN": 1.0, "HSE06": 1.0, "DD-RSH-CAM": 1.0}, {"member": "As", "r²SCAN": 2.0, "HSE06": 2.0, "DD-RSH-CAM": 2.0}, {"member": "Sr", "r²SCAN": -1.0, "HSE06": -1.0, "DD-RSH-CAM": -1.0}, {"member": "Y", "note": "It has no larger supercell.", "r²SCAN": 0.0, "HSE06": 0.0, "DD-RSH-CAM": 0.0}, {"member": "Zr", "note": "It has no larger supercell.", "r²SCAN": 1.0, "HSE06": 1.0, "DD-RSH-CAM": 1.0}, {"member": "Nb", "r²SCAN": 2.0, "HSE06": 2.0, "DD-RSH-CAM": 2.0}, {"member": "Mo", "r²SCAN": 2.0, "HSE06": 1.0, "DD-RSH-CAM": 1.0}, {"member": "Ru", "note": "It has no larger supercell.", "r²SCAN": 1.0, "HSE06": 0.0, "DD-RSH-CAM": 0.0}, {"member": "Rh", "r²SCAN": 0.0, "HSE06": 0.0, "DD-RSH-CAM": 0.0}, {"member": "Pd", "r²SCAN": 1.0, "HSE06": 0.0, "DD-RSH-CAM": 0.0}, {"member": "Ag", "r²SCAN": -1.0, "HSE06": -1.0, "DD-RSH-CAM": -1.0}, {"member": "In", "note": "It has no larger supercell.", "r²SCAN": 0.0, "HSE06": 0.0, "DD-RSH-CAM": 0.0}, {"member": "Sn", "note": "It was also given starting structures that our other runs suggested, which other members may have lacked.", "r²SCAN": 1.0, "HSE06": 1.0, "DD-RSH-CAM": 1.0}, {"member": "Sb", "note": "It has no larger supercell.", "r²SCAN": 2.0, "HSE06": 2.0, "DD-RSH-CAM": 2.0}, {"member": "Ba", "note": "It has no larger supercell.", "r²SCAN": -1.0, "HSE06": -1.0, "DD-RSH-CAM": -1.0}, {"member": "Ce", "r²SCAN": 1.0, "HSE06": 1.0, "DD-RSH-CAM": 1.0}, {"member": "Gd", "note": "Its 4f electrons are held in the core. It has no larger supercell.", "r²SCAN": 0.0, "HSE06": 0.0, "DD-RSH-CAM": 0.0}, {"member": "Er", "note": "Its 4f electrons are held in the core. It has no larger supercell.", "r²SCAN": 0.0, "HSE06": 0.0, "DD-RSH-CAM": 0.0}, {"member": "Hf", "note": "It has no larger supercell.", "r²SCAN": 1.0, "HSE06": 1.0, "DD-RSH-CAM": 1.0}, {"member": "Ta", "note": "It has no larger supercell.", "r²SCAN": 2.0, "HSE06": 2.0, "DD-RSH-CAM": 2.0}, {"member": "W", "r²SCAN": 3.0, "HSE06": 3.0, "DD-RSH-CAM": 3.0}, {"member": "Re", "r²SCAN": 1.0, "HSE06": 1.0, "DD-RSH-CAM": 1.0}, {"member": "Pb", "r²SCAN": 1.0, "HSE06": 1.0, "DD-RSH-CAM": 1.0}, {"member": "Bi", "r²SCAN": 2.0, "HSE06": 2.0, "DD-RSH-CAM": 2.0}], "agreement": {"all methods": {"on_each_member's_sign": {"agree": 28, "disagree": 0, "too_close_to_tell": 13}, "on_each_pair's_order": {"agree": 608, "disagree": 0, "too_close_to_tell": 209}}, "DD-RSH-CAM against r²SCAN": {"on_each_member's_sign": {"agree": 28, "disagree": 0, "too_close_to_tell": 12}, "on_each_pair's_order": {"agree": 584, "disagree": 0, "too_close_to_tell": 196}, "mean_difference": -0.1, "mean_absolute_difference_as_percent_of_the_mean_size": 9.3, "mean_absolute_difference_in_changes_between_members_as_percent_of_their_mean_size": 13.0}, "HSE06 against r²SCAN": {"on_each_member's_sign": {"agree": 28, "disagree": 0, "too_close_to_tell": 10}, "on_each_pair's_order": {"agree": 524, "disagree": 0, "too_close_to_tell": 179}, "mean_difference": -0.132, "mean_absolute_difference_as_percent_of_the_mean_size": 11.6, "mean_absolute_difference_in_changes_between_members_as_percent_of_their_mean_size": 16.2}}}, {"quantity": "the distance from the guest to its nearest atom at that charge, in Å", "methods_and_checks": ["It is VASP's, in the first supercell, after a search in PBEsol, and wasn't checked against measurement. Each functional relaxes from the last one's structure, and stops once it's predicted to gain under 8 meV more (16 in r²SCAN, after its first step), so distances may be a few hundredths of an Å off its own minimum, or still the last one's."], "members": [{"member": "Li", "r²SCAN": 2.0}, {"member": "Be", "note": "It has no larger supercell.", "r²SCAN": 1.87}, {"member": "C", "r²SCAN": 1.29}, {"member": "Na", "r²SCAN": 2.08}, {"member": "Mg", "note": "It has no larger supercell.", "r²SCAN": 1.99}, {"member": "Si", "r²SCAN": 1.81}, {"member": "P", "note": "It has no larger supercell.", "r²SCAN": 1.73}, {"member": "K", "r²SCAN": 2.22}, {"member": "Ca", "note": "It has no larger supercell. In HSE06 and DD-RSH-CAM a state came from a start with a further trapped hole, which r²SCAN wasn't given.", "r²SCAN": 2.13}, {"member": "Sc", "note": "It has no larger supercell.", "r²SCAN": 2.02}, {"member": "Ti", "r²SCAN": 1.94}, {"member": "V", "r²SCAN": 1.88}, {"member": "Cr", "r²SCAN": 1.96}, {"member": "Mn", "r²SCAN": 1.89}, {"member": "Fe", "r²SCAN": 1.97}, {"member": "Co", "note": "It has no larger supercell.", "r²SCAN": 1.92}, {"member": "Zn", "note": "It has no larger supercell. It was also given starting structures that our other runs suggested, which other members may have lacked.", "r²SCAN": 2.02}, {"member": "Ga", "note": "It has no larger supercell.", "r²SCAN": 1.95}, {"member": "Ge", "note": "It has no larger supercell.", "r²SCAN": 1.89}, {"member": "As", "r²SCAN": 1.83}, {"member": "Sr", "r²SCAN": 2.2}, {"member": "Y", "note": "It has no larger supercell.", "r²SCAN": 2.11}, {"member": "Zr", "note": "It has no larger supercell.", "r²SCAN": 2.03}, {"member": "Nb", "r²SCAN": 1.95}, {"member": "Mo", "r²SCAN": 1.9}, {"member": "Ru", "note": "It has no larger supercell.", "r²SCAN": 1.96}, {"member": "Rh", "r²SCAN": 2.01}, {"member": "Pd", "r²SCAN": 1.97}, {"member": "Ag", "r²SCAN": 2.09}, {"member": "In", "note": "It has no larger supercell.", "r²SCAN": 2.06}, {"member": "Sn", "note": "It was also given starting structures that our other runs suggested, which other members may have lacked.", "r²SCAN": 2.0}, {"member": "Sb", "note": "It has no larger supercell.", "r²SCAN": 1.94}, {"member": "Ba", "note": "It has no larger supercell.", "r²SCAN": 2.25}, {"member": "Ce", "r²SCAN": 2.12}, {"member": "Gd", "note": "Its 4f electrons are held in the core. It has no larger supercell.", "r²SCAN": 2.13}, {"member": "Er", "note": "Its 4f electrons are held in the core. It has no larger supercell.", "r²SCAN": 2.1}, {"member": "Hf", "note": "It has no larger supercell.", "r²SCAN": 2.01}, {"member": "Ta", "note": "It has no larger supercell.", "r²SCAN": 1.96}, {"member": "W", "r²SCAN": 1.9}, {"member": "Re", "r²SCAN": 1.99}, {"member": "Pb", "r²SCAN": 2.07}, {"member": "Bi", "r²SCAN": 2.03}]}]}